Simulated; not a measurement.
{"formula": "CaInVF6", "space_group": "P312", "property": "relaxed structure and formation energy", "method": {"name": "r²SCAN+U (U = 1 eV on V)", "program": "dft", "known_error": "On oxides and halides with a U in our tests, it missed measured formation enthalpies by 0.03 eV per atom and volumes by 1% on average. Its competing phases and elements may have used one too. Put on one zero, their energies agreed within 0.13 meV per atom in nine of ten, but about one magnetic run in fifty ended in another state."}, "notes": ["A learned potential took the relaxation's first steps, and DFT finished it. No distortion of lower symmetry was looked for, except any that an order of spins or orbitals brings, so the crystal may be unstable against one.", "The hull is built from a list of measured and predicted phases of these elements, in the same method. Most of those were relaxed by a learned potential and then loosely by DFT, which in a few left the potential's cell as it was.", "The energies of the metals with a U, and of O₂, F₂ and Cl₂, each have a shift that is fitted to measured formation enthalpies.", "In our tests on fluorides of Cr and Co, the method favoured the metal's higher valence by about 0.2 eV per metal atom, which bears on the energy above the hull.", "The formation energy is relative to fcc Ca, tetragonal In, V's fitted energy and F₂'s fitted energy.", "Our list of phases has no other structure of this formula, so none was compared.", "In our tests on five chlorides and bromides, the gap in r²SCAN with a U was up to 1.5 eV too narrow. We have tested no fluoride, whose gap may be several eV too narrow.", "r²SCAN+U can choose the wrong magnetic order, or give one to a crystal that really has none."], "caution": "Some of these results are doubtful; see the notes after them.", "values": {"formation_energy_eV_per_atom": -3.177, "energy_above_hull_meV_per_atom": 83, "band_gap_eV": 1.68, "gap_is_direct": true, "least_direct_gap_eV": 1.68, "density_g_per_cm3": 3.33, "volume_Å3_per_atom": 17.73, "magnetic_order": "ferromagnetic", "kind_of_order_is_decided_in_this_method": false, "net_moment_μB_per_formula_unit": 2.0, "dimensions_of_bonding": 3, "is_polar": false, "nearest_neighbours_Å": {"V–F": 1.95, "Ca–F": 2.26, "In–F": 2.75}, "neighbours": {"Ca": "6 F at 2.26 Å [CaF₆ octahedron, angles 71 to 99°]", "In": "6 F at 2.75 Å [InF₆ octahedron, angles 84 to 102°]", "V": "6 F at 1.95 Å [VF₆ octahedron, angles 84 to 92°]", "F": "1 V at 1.95 Å, 1 Ca at 2.26 Å and 1 In at 2.75 Å"}, "shortest_distances_of_other_pairs_Å": {"Ca–V": 3.3}, "lowest_mixture_of_other_formulas": [{"formula": "InVF4", "space_group": "C2/c", "share_of_atoms": 0.667, "formation_energy_eV_per_atom": -2.761, "structure_is_from": "Alexandria"}, {"formula": "CaF2", "space_group": "Fm-3m", "share_of_atoms": 0.333, "formation_energy_eV_per_atom": -4.259, "structure_is_from": "the Materials Project"}], "energy_above_that_mixture_meV_per_atom": 83}, "structure": {"cell": {"a": 5.712, "c": 5.647}, "sites": [["Ca", "1a", 0, 0, 0], ["In", "1d", "1/3", "2/3", 0.5], ["V", "1e", "2/3", "1/3", 0], ["F", "6l", 0.3732, 0.0576, 0.8089]], "relaxed_in": "r²SCAN+U (U = 1 eV on V)", "before_relaxation": {"source": "a calculated one from the Alexandria database", "space_group": "P312", "cell": {"a": 5.825, "c": 5.589}, "sites": [["Ca", "1a", 0, 0, 0], ["In", "1d", "1/3", "2/3", 0.5], ["V", "1e", "2/3", "1/3", 0], ["F", "6l", 0.371, 0.059, 0.8045]]}}, "notes_on_the_results": {"notes": ["The lowest orders that were compared lie within 1 meV per magnetic atom of each other, so in this method the crystal would order only below about 10 K, if at all, unless other pairs of spins couple more strongly.", "Through its 6 F, Ca shares edges with 3 V, and corners with 6 In. Through its 6 F, In shares corners with 6 Ca and 6 V. Through its 6 F, V shares edges with 3 Ca, and corners with 6 In.", "The magnetic order is undecided, since the lowest states are too close to rank with confidence.", "The gap depends on the order: in r²SCAN+U and on the same k-points, another state, with opposed spins and no net moment, has a gap that is 0.13 eV wider.", "Occupations of the d shells' natural orbitals, out of 1 for each spin, with U = 1 eV on V: V, majority 0.99 × 2, 0.20 × 2, 0.11 and minority 0.18 × 2, 0.08, 0.07 × 2.", "The electrons with a U may settle in several states, and this is the lowest that a search found in this cell.", "The band gap is direct, at a point near k = (0.67, −0.33, 0.1). Both edges of the gap belong to the majority spin. The conduction bands are as low at K, to within 0.01 eV. Here k is in the reciprocal axes of the conventional cell."]}, "run_times": {"relaxation_and_ground_state": ["The learned potential PET-OMat, first guess at the structure, which DFT may not use (9 atoms): 7 s on 4 vCPUs (AMD EPYC).", "r²SCAN+U single point, 9 runs: from 6 s (9 atoms, 4×4×4 k-mesh, light settings) to 25 s (18 atoms, 32 k-points, spin-polarised, light settings) on 4 vCPUs (AMD EPYC), summing to 2.1 min.", "r²SCAN+U search for the lowest filling of the orbitals, 2 runs (9 atoms, 3×3×3 k-mesh, spin-polarised, light settings): 8 to 60 s each on 4 vCPUs (AMD EPYC).", "r²SCAN+U relaxation (9 atoms, 4×4×4 k-mesh, spin-polarised, 6 steps): 27 s on 4 vCPUs (AMD EPYC).", "r²SCAN+U relaxation, 3 runs (spin-polarised, 2 steps): from 15 s (9 atoms, 7×7×7 k-mesh) to 48 s (18 atoms, 192 k-points) on 16 vCPUs (AMD EPYC), summing to 79 s.", "r²SCAN+U single point with band energies, 2 runs (9 atoms, 384 k-points, spin-polarised): 16 s (bands at 28 k-points) and 18 s (bands at 72 k-points) on 16 vCPUs (AMD EPYC).", "Together these used 45 vCPU-minutes."]}}